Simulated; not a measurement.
{"formula": "C4H8Cl3GaO", "space_group": "P2_1/m", "property": "refractive index and optical absorption", "method": {"name": "r²SCAN+rVV10 by independent particles, moved to HSE06's gap, without excitons, local fields, phonons or spin–orbit coupling", "program": "dft", "known_error": "In our tests on three crystals of molecules or rare-gas atoms the refractive index was 6 to 9% too high, partly because their relaxed cells are denser than the measured ones."}, "notes": ["The onsets rest on HSE06's gap, which is too narrow in such crystals, and leave out excitons, which lower a real edge and so take back much of that error, or reverse it. In our two tests, that gap lay 0.3 and 0.4 eV above the measured edge of absorption.", "The remaining notes are on the crystal's structure and ground state.", "In a crystal of molecules, the gap in r²SCAN+rVV10 was typically 35 to 45% narrower than by G₀W₀ in our tests."], "caution": "The crystal's structure or ground state is in some doubt; see the notes after the results.", "structure": {"cell": {"a": 6.02, "b": 10.485, "c": 6.862, "beta": 103.81}, "sites": [["Ga", "2e", 0.0784, 0.25, 0.4037], ["H", "4f", 0.1992, 0.1223, 0.8379], ["H", "4f", 0.2841, 0.64, 0.0814], ["H", "4f", 0.3819, 0.0579, 0.6911], ["H", "4f", 0.5416, 0.1379, 0.0928], ["C", "4f", 0.3534, 0.1379, 0.7834], ["C", "4f", 0.4419, 0.6761, 0.0507], ["O", "2e", 0.314, 0.25, 0.6514], ["Cl", "2e", 0.7618, 0.25, 0.4969], ["Cl", "4f", 0.146, 0.0778, 0.2576]], "relaxed_in": "r²SCAN+rVV10", "starting_structure": "a measured one from the Crystallography Open Database"}, "values": {"refractive_index_at_long_wavelengths": 1.62, "electronic_permittivity": 2.63, "refractive_index_at_589_nm": 1.64, "refractive_index_at_589_nm_by_polarisation": {"at 49° from c": 1.6, "at 35° from a": 1.65, "along b": 1.66}, "birefringence_at_long_wavelengths": 0.057, "birefringence_at_589_nm": 0.061, "abbe_number": 55, "onset_of_direct_absorption_at_1_per_μm_eV": 6.72, "onset_above_band_gap_eV": 0.16, "onset_of_direct_absorption_at_10_per_μm_eV": 7.01, "direct_absorption_at_589_nm_per_μm": 0, "efficiency_of_an_ideal_solar_cell_0.5_μm_thick_by_direct_absorption_percent": 0.0}, "ground_state": {"method": "r²SCAN+rVV10", "program": "dft", "energy_above_hull_meV_per_atom": 76, "magnetic_order": "none"}, "notes_on_the_results": {"notes": ["Every transition is moved up by 1.05 eV, which makes the least direct gap 6.65 eV, as in HSE06. The band gap in HSE06 is 6.56 eV, and without phonons nothing is absorbed between the two.", "The transition across r²SCAN+rVV10's least direct gap, at Γ, is forbidden or nearly so: its Kane energy 2|p|²/m is under 0.01 eV. The first transition at that point whose mean Kane energy is 1 eV or more lies 0.08 eV higher.", "The polarisations' onsets lie close together: their spread, from where one reaches 1 per μm to where all do, is 0.06 eV.", "Up to 14 eV, the mean ε₂, smoothed by 0.1 eV, has peaks of 1.2 at 7.3 eV, 3.9 at 9.2 eV, 3.7 at 11.0 eV and 3.5 at 12.4 eV.", "The remaining notes are on the crystal's structure and ground state.", "The crystal's relaxation moved far from the starting structure.", "Its volume ends 7% smaller and its cell's c ends 6% shorter than in the measured structure from which it began. The calculation leaves out thermal and zero-point expansion."]}, "run_times": {"this_property": ["HSE06 single point with band energies (34 atoms, 12 k-points, bands at 7 k-points): 11 s on 16 vCPUs (AMD EPYC).", "r²SCAN+rVV10 single point with independent-particle optics (34 atoms, 48 k-points, 24-point k-mesh for the optics, 164 bands, k·p interpolation between the k-points): 21 s on 16 vCPUs (AMD EPYC).", "r²SCAN+rVV10 single point with independent-particle optics (34 atoms, 48 k-points, 1 k-point for the optics, 66 empty bands): 11 s on 16 vCPUs (AMD EPYC).", "Together these used 11 vCPU-minutes."]}}